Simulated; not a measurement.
{"title": "SiHCl₃(g) → SiHCl₂* + Cl*, at the two atoms of one dimer (bare Si and bare Sn) on otherwise H-covered Si(001)-2×1", "sort": "dissociative adsorption", "process": "epitaxy on Si from the vapour, or its doping, pretreatment or contamination", "equation": "SiHCl₃(g) → SiHCl₂* + Cl*", "surface": "H-covered Si(001)-2×1: rows of dimers, eight to a cell. Each dangling bond bears H, except at the reacting site. The site is the two atoms of one dimer (Si and Sn), which are bare. What it costs to uncover a site isn't counted. In the equation, * marks a group on the surface.", "molecules": ["trichlorosilane"], "series": [{"series": "dissociative adsorption, as the site's atoms change (reaction: SiHCl₃(g) → SiHCl₂* + Cl*; crystal: Si; face: (001)-2×1; cover of the other sites: H; site: the two atoms of one dimer)", "what_changes": "the site's atoms", "here": "at the two atoms of one dimer (bare Si and bare Sn)"}, {"series": "dissociative adsorption, as the reaction changes (crystal: Si; face: (001)-2×1; cover of the other sites: H; at the two atoms of one dimer (bare Si and bare Sn))", "what_changes": "the reaction", "here": "SiHCl₃(g) → SiHCl₂* + Cl*"}], "method": {"slab": "The slab has 7 atomic layers, and was built at the bulk's r²SCAN+rVV10 lattice constants. Its lowest two layers are held, as is the underside's ending of H. The top's reconstruction and cover were chosen, and weren't tested against others. For this record DFT relaxed all but the 64 held atoms of the slab's 158 (SnSi₁₁₁H₄₆), in a periodic cell of 15.37 by 15.37 Å at 90° (2.36 nm²) that is 27.5 Å high.", "dft": "Plane-wave PAW DFT in our DFT code, with a cutoff of 510 eV (around which the plane waves fade out), the single k-point (0.25, 0.25), Gaussian smearing of 0.02 eV and a dipole correction. Each gas is one molecule in a box, at the same cutoff. Structures were converged on r²SCAN+rVV10's own forces, to 0.03 eV/Å unless a doubt says otherwise, by our optimiser, in which a learned potential only chooses the next point. Each energy is then a single point with a search for lower electronic states, magnetic ones included. The values in HSE06-D3(BJ), rev-vdW-DF2 and RPBE are such single points on r²SCAN+rVV10's structures, and not those methods' own minima or saddles. RPBE has no dispersion term, so can put a state that dispersion binds, as it does a large adsorbed molecule, far too high.", "search": "Paths were searched with the potential PET-MAD (PET-MAD-S 1.6, learned from r²SCAN without spin), with D3(BJ) added. From 2 choices of reacting atoms it relaxed 108 poses with the bonds half made, tried to climb from 18 of them to saddles, and drove the bonds from 10 other starts, and found 4 paths, repeats included. The choices were of these sorts: SiHCl₂ goes to the Si atom and Cl to the Sn atom; SiHCl₂ goes to the Sn atom and Cl to the Si atom. One of the lowest paths was then tried in DFT. Each saddle has a negative curvature in DFT, and was followed down on both sides. A lower path, or another reaction altogether, may exist. Any barrier between the gas and the path's start wasn't searched for in DFT.", "clusters": "A value “on a cluster” is the slab's in HSE06-D3(BJ), plus the named method's less HSE06-D3(BJ)'s on H13Cl3Si9Sn, which is cut from each structure around the reacting atoms, with H on its 12 cut bonds. A gas is its own cluster. Those runs are our DFT code's, all-electron and scalar-relativistic, with the functionals in x2c-TZVPPall with added diffuse functions, and with no counterpoise correction. Whatever the cluster leaves out, such as most of a molecule's binding by dispersion, stays the hybrid's. As a test of the cut, the change from r²SCAN+rVV10 to HSE06-D3(BJ) in the barrier differs by 0.03 eV between cluster and slab, or 6% of that value.", "zero_point_terms": "They are harmonic, from the vibrations of 11 atoms at and around the reacting bonds, with all the others held. Each is for r²SCAN+rVV10's own states, and needn't suit a method whose value is between others.", "warnings": "The optimiser's points go through the program's interface for dynamics, which can warn of a trajectory's energy whenever the search jumps to an unrelated structure. A real change of electronic state at a given structure shows against its single point, and is then listed as a doubt."}, "known_errors": ["This sort of step missed our check against measurements. Against 3 measured activation energies of hydrides' and HCl's sticking on Si(001) and Ge(001), with zero-point terms added and the lowest of our mechanisms for each, r²SCAN+rVV10 was off by 0.33 eV on average (98% of their mean size), and too low in each. On the same structures the error was 0.26 eV (77%) in HSE06-D3(BJ), 0.21 eV (62%) in rev-vdW-DF2, 0.19 eV (57%) in RPBE. An apparent activation energy of sticking is only a rough measure of the saddle's energy from the gas.", "In 94 random steps of this kind, a second search with two to four times the tries found a path more than 0.1 eV lower, or one with no barrier, in 6, where barriers averaged 1.0 eV. Six slower ones hadn't ended, and neither search can find a mechanism that wasn't among its routes.", "On our structures, mostly of non-metals, VASP's single points repeated 133 of r²SCAN+rVV10's barriers to 0.008 eV on average (1% of their mean size), and 159 reaction energies to 0.012 eV (1%). A finer k-mesh moved such values by under 0.01 eV on average (under 1%), and by 0.17 eV at most.", "Energies are electronic ones, extrapolated to no smearing, with no zero-point, thermal or entropy terms and no spin–orbit coupling. They hold for this slab and coverage, and the slab's size wasn't varied for this case."], "reacting_bonds": {"site_and_mechanism": "SiHCl₂ goes to the Sn atom and Cl to the Si atom", "bonds_to_form": ["Si159–Sn12", "Cl160–Si11"], "bonds_to_break": ["Si159–Cl160"]}, "outcome": "One saddle was found on the path.", "values": [{"quantity": "barrier", "definition": "The energy of the saddle less that of the path's start.", "eV": {"r²SCAN+rVV10": 0.43, "HSE06-D3(BJ)": 0.48, "rev-vdW-DF2": 0.48, "RPBE": 0.53, "ωB97M-V on a cluster": 0.57}, "agreement": "The slab's 3 methods with dispersion span 0.05 eV, or 12% of r²SCAN+rVV10's value.", "zero_point_term_to_add_eV": {"r²SCAN+rVV10": -0.01}}, {"quantity": "saddle's energy from the gas", "definition": "The energy of the saddle less that of the reactants apart. It's negative where the saddle lies below the gas's level.", "eV": {"r²SCAN+rVV10": 0.03, "HSE06-D3(BJ)": -0.07, "rev-vdW-DF2": 0.09, "RPBE": 0.71, "ωB97M-V on a cluster": 0.03}, "agreement": "The slab's 3 methods with dispersion disagree on the sign, and span 0.16 eV.", "zero_point_term_to_add_eV": {"r²SCAN+rVV10": 0.0}}, {"quantity": "reverse barrier", "definition": "The energy of the saddle less that of the path's end.", "eV": {"r²SCAN+rVV10": 1.89, "HSE06-D3(BJ)": 2.0, "rev-vdW-DF2": 1.73, "RPBE": 1.68, "ωB97M-V on a cluster": 2.06}, "agreement": "The slab's 3 methods with dispersion span 0.27 eV, or 14% of r²SCAN+rVV10's value.", "zero_point_term_to_add_eV": {"r²SCAN+rVV10": -0.02}}, {"quantity": "largest rise", "definition": "Each method's own largest rise from one state to a later one, between the reactants and the products, among the states that it calculated. In r²SCAN+rVV10 it's from the path's start to the saddle.", "eV": {"r²SCAN+rVV10": 0.43, "HSE06-D3(BJ)": 0.48, "rev-vdW-DF2": 0.48, "RPBE": 0.71, "ωB97M-V on a cluster": 0.57}, "agreement": "The slab's 3 methods with dispersion span 0.05 eV, or 12% of r²SCAN+rVV10's value.", "zero_point_term_to_add_eV": {"r²SCAN+rVV10": -0.01}}, {"quantity": "adsorption energy", "definition": "The energy of the path's start less that of the reactants apart. It's negative where the gas binds, before it reacts. Only places near the reacting sites were searched.", "eV": {"r²SCAN+rVV10": -0.4, "HSE06-D3(BJ)": -0.55, "rev-vdW-DF2": -0.4, "RPBE": 0.17, "ωB97M-V on a cluster": -0.54}, "agreement": "The slab's 3 methods with dispersion agree on the sign, and span 0.15 eV, or 38% of r²SCAN+rVV10's value. RPBE, without dispersion, has the opposite sign to r²SCAN+rVV10.", "zero_point_term_to_add_eV": {"r²SCAN+rVV10": 0.01}}, {"quantity": "reaction energy", "definition": "The energy of the path's end less that of the reactants apart. It's negative where the step releases energy. The product is the minimum in which this path ends, and may not be the lowest.", "eV": {"r²SCAN+rVV10": -1.86, "HSE06-D3(BJ)": -2.07, "rev-vdW-DF2": -1.64, "RPBE": -0.98, "ωB97M-V on a cluster": -2.03}, "agreement": "The slab's 3 methods with dispersion agree on the sign, and span 0.43 eV, or 23% of r²SCAN+rVV10's value. RPBE, without dispersion, has the same sign as r²SCAN+rVV10.", "zero_point_term_to_add_eV": {"r²SCAN+rVV10": 0.02}}], "rate_constants": {"about": "log₁₀ of rates in s⁻¹ over one saddle at one site, by harmonic transition-state theory. Each takes its method's energies, and r²SCAN+rVV10's quantum vibrations of the atoms that the zero-point terms cover, with those under 50 cm⁻¹ raised to that. The spread is that of the methods with dispersion. It isn't the whole error, since tunnelling, other paths, anharmonic motion and the other atoms' entropy are left out. None is given where a barrier is too low for the theory, or from a molecule that the method binds by under 3kT. They haven't been checked against measurements, and aren't rates of growth or etching.", "tables": [{"of": "From the gas over the saddle. It's for a free site and an ideal gas at 1 Torr, and holds while adsorbed molecules mostly desorb again. None is given where they would mostly fill the site.", "rates": [{"celsius": 400, "log10_per_second": {"r²SCAN+rVV10": 0.2, "HSE06-D3(BJ)": 0.9, "rev-vdW-DF2": -0.2, "RPBE": -4.9, "ωB97M-V on a cluster": 0.2}, "spread_in_decades": 1.1}, {"celsius": 600, "log10_per_second": {"r²SCAN+rVV10": 0.5, "HSE06-D3(BJ)": 1.0, "rev-vdW-DF2": 0.1, "RPBE": -3.4, "ωB97M-V on a cluster": 0.4}, "spread_in_decades": 0.9}, {"celsius": 800, "log10_per_second": {"r²SCAN+rVV10": 0.7, "HSE06-D3(BJ)": 1.1, "rev-vdW-DF2": 0.4, "RPBE": -2.5, "ωB97M-V on a cluster": 0.6}, "spread_in_decades": 0.7}, {"celsius": 1000, "log10_per_second": {"r²SCAN+rVV10": 0.8, "HSE06-D3(BJ)": 1.2, "rev-vdW-DF2": 0.6, "RPBE": -1.9, "ωB97M-V on a cluster": 0.8}, "spread_in_decades": 0.6}]}, {"of": "From the path's start over the saddle. The molecule can desorb instead, so this doesn't rank gases by how readily they react.", "rates": [{"celsius": 400, "log10_per_second": {"r²SCAN+rVV10": 8.5, "HSE06-D3(BJ)": 8.2, "rev-vdW-DF2": 8.1, "RPBE": null, "ωB97M-V on a cluster": 7.5}, "spread_in_decades": 1.0}, {"celsius": 600, "log10_per_second": {"r²SCAN+rVV10": 9.3, "HSE06-D3(BJ)": 9.0, "rev-vdW-DF2": 8.9, "RPBE": null, "ωB97M-V on a cluster": 8.4}, "spread_in_decades": 0.9}, {"celsius": 800, "log10_per_second": {"r²SCAN+rVV10": 9.7, "HSE06-D3(BJ)": 9.5, "rev-vdW-DF2": 9.4, "RPBE": null, "ωB97M-V on a cluster": 9.0}, "spread_in_decades": 0.7}, {"celsius": 1000, "log10_per_second": {"r²SCAN+rVV10": 10.0, "HSE06-D3(BJ)": 9.8, "rev-vdW-DF2": 9.8, "RPBE": null, "ωB97M-V on a cluster": 9.5}, "spread_in_decades": 0.5}]}, {"of": "Backwards from the path's end over the saddle.", "rates": [{"celsius": 400, "log10_per_second": {"r²SCAN+rVV10": -1.7, "HSE06-D3(BJ)": -2.5, "rev-vdW-DF2": -0.5, "RPBE": -0.2, "ωB97M-V on a cluster": -3.0}, "spread_in_decades": 2.5}, {"celsius": 600, "log10_per_second": {"r²SCAN+rVV10": 1.5, "HSE06-D3(BJ)": 0.9, "rev-vdW-DF2": 2.4, "RPBE": 2.7, "ωB97M-V on a cluster": 0.5}, "spread_in_decades": 1.9}, {"celsius": 800, "log10_per_second": {"r²SCAN+rVV10": 3.5, "HSE06-D3(BJ)": 3.0, "rev-vdW-DF2": 4.3, "RPBE": 4.5, "ωB97M-V on a cluster": 2.7}, "spread_in_decades": 1.6}, {"celsius": 1000, "log10_per_second": {"r²SCAN+rVV10": 4.9, "HSE06-D3(BJ)": 4.5, "rev-vdW-DF2": 5.6, "RPBE": 5.7, "ωB97M-V on a cluster": 4.2}, "spread_in_decades": 1.4}]}]}, "notes": ["HSE06-D3(BJ)'s values, and those on a cluster that build on them, are less sure, since the program warned of the path's start (dispersion reference change)."], "states": {"about": "All of these are r²SCAN+rVV10's, unless a key names another method. An atom's number is its place in the cell, and a bonded neighbour is any atom within about 1.3 times the sum of the covalent radii, which at a saddle can be a mere contact. Energies count from the surface before the step, with any arriving gas far away. An imaginary wavenumber is from DFT's curvature along a direction that the optimiser's model gave, so its size is a lower limit. Stiff vibrations are the harmonic ones above 1300 cm⁻¹, of the atoms around the reacting bonds alone. Bader's charges are left out where their basins were doubtful, and on a slab with covalent bonds between like atoms, where their signs can mislead. Löwdin's are on another scale, and are too positive by the electrons that their orbitals miss, as their mean shows. A slab's gap and edges are those of the whole thin slab at its k-points, surface states and underside included, so they aren't the material's own. Those points omit Γ, so they can overstate even the slab's gap, and serve only to compare states. Where a molecule has no bound empty level, its LUMO is a state of its box. The dipole is the whole cell's, and is positive where its positive end is on top.", "in_order": [{"state": "the surface before the step", "is": "a minimum", "bonded_neighbours_Å": {"Si11": "Si23 2.32, Si27 2.32, Sn12 2.64", "Sn12": "Si11 2.64, Si24 2.66, Si28 2.66"}, "loewdin_charges_e": {"Si11": 0.2, "Sn12": 0.0, "mean of all atoms": 0.04}, "gap_eV": {"r²SCAN+rVV10": 1.15, "HSE06-D3(BJ)": 1.57}, "band_edges_from_the_vacuum_eV": {"r²SCAN+rVV10": {"highest_filled": -5.27, "lowest_empty": -4.11}, "HSE06-D3(BJ)": {"highest_filled": -5.46, "lowest_empty": -3.9}}, "dipole_e_Å": 0.16}, {"state": "the arriving gas", "is": "a molecule of SiHCl₃", "lengths_Å": {"Si159–Cl160": 2.03}, "stiff_vibrations_per_cm": [2303], "bonded_neighbours_Å": {"Si159": "H163 1.47, Cl162 2.03, Cl160 2.03, Cl161 2.03", "Cl160": "Si159 2.03"}, "loewdin_charges_e": {"Si159": 1.09, "Cl160": -0.22, "mean of all atoms": 0.07}, "homo_lumo_gap_eV": {"r²SCAN+rVV10": 7.45, "HSE06-D3(BJ)": 8.21}}, {"state": "the path's start", "is": "a minimum", "energy_eV": -0.4, "lengths_Å": {"Si159–Sn12": 4.11, "Cl160–Si11": 2.82, "Si159–Cl160": 2.07}, "stiff_vibrations_per_cm": [2313], "bonded_neighbours_Å": {"Si11": "Si23 2.33, Si27 2.33, Sn12 2.68", "Sn12": "Si24 2.66, Si28 2.66, Si11 2.68", "Si159": "H163 1.46, Cl161 2.02, Cl162 2.02, Cl160 2.07", "Cl160": "Si159 2.07"}, "loewdin_charges_e": {"Si11": 0.19, "Sn12": -0.05, "Si159": 1.07, "Cl160": -0.15, "mean of all atoms": 0.04}, "gap_eV": {"r²SCAN+rVV10": 1.43, "HSE06-D3(BJ)": 1.86}, "dipole_e_Å": 0.43}, {"state": "the saddle", "is": "a saddle", "energy_eV": 0.03, "lengths_Å": {"Si159–Sn12": 3.04, "Cl160–Si11": 2.3, "Si159–Cl160": 2.27}, "angles_deg": {"Cl160–Si159–Sn12": 82, "Si159–Cl160–Si11": 106}, "imaginary_wavenumber_per_cm": 91, "stiff_vibrations_per_cm": [2245], "bonded_neighbours_Å": {"Si11": "Cl160 2.30, Si23 2.33, Si27 2.33, Sn12 2.61", "Sn12": "Si28 2.61, Si24 2.61, Si11 2.61, Si159 3.04", "Si159": "H163 1.47, Cl161 2.05, Cl162 2.09, Cl160 2.27, Sn12 3.04", "Cl160": "Si159 2.27, Si11 2.30"}, "loewdin_charges_e": {"Si11": 0.21, "Sn12": -0.02, "Si159": 0.92, "Cl160": -0.07, "mean of all atoms": 0.04}, "gap_eV": {"r²SCAN+rVV10": 1.88, "HSE06-D3(BJ)": 2.31}, "dipole_e_Å": 0.04}, {"state": "the path's end", "is": "a minimum", "energy_eV": -1.86, "lengths_Å": {"Si159–Sn12": 2.57, "Cl160–Si11": 2.08, "Si159–Cl160": 4.73}, "stiff_vibrations_per_cm": [2220], "bonded_neighbours_Å": {"Si11": "Cl160 2.08, Si23 2.35, Si27 2.35, Sn12 2.64", "Sn12": "Si28 2.57, Si24 2.57, Si159 2.57, Si11 2.64", "Si159": "H163 1.48, Cl162 2.05, Cl161 2.06, Sn12 2.57", "Cl160": "Si11 2.08"}, "loewdin_charges_e": {"Si11": 0.34, "Sn12": 0.11, "Si159": 0.77, "Cl160": -0.24, "mean of all atoms": 0.04}, "gap_eV": {"r²SCAN+rVV10": 1.98, "HSE06-D3(BJ)": 2.44}, "dipole_e_Å": -0.01}]}, "structures": {"about": "Positions in Å of the reacting groups and the atoms that hold them, with the vacuum along +z. The slab is periodic in its plane, so two bonded atoms may be printed a cell apart. The minima and saddles are r²SCAN+rVV10's.", "the path's start": "Si11 8.61 7.69 14.72; Sn12 11.13 7.68 15.64; Si23 7.78 5.74 13.75; Si24 11.44 5.78 13.81; Si27 7.78 9.64 13.75; Si28 11.44 9.60 13.82; Si159 8.21 7.67 18.53; Cl160 6.88 7.67 16.95; Cl161 9.08 9.49 18.64; Cl162 7.14 7.30 20.21; H163 9.20 6.62 18.30", "the saddle": "Si11 8.44 7.68 14.79; Sn12 10.97 7.68 15.45; Si23 7.76 5.72 13.75; Si24 11.46 5.72 13.80; Si27 7.76 9.66 13.76; Si28 11.46 9.65 13.81; Si159 9.69 7.65 18.21; Cl160 7.78 7.63 16.99; Cl161 10.52 9.50 18.50; Cl162 8.53 7.49 19.93; H163 10.45 6.40 18.35", "the path's end": "Si11 8.21 7.69 15.01; Sn12 10.84 7.69 15.23; Si23 7.78 5.75 13.76; Si24 11.46 5.67 13.77; Si27 7.77 9.63 13.76; Si28 11.45 9.71 13.76; Si159 11.84 7.99 17.58; Cl160 7.18 7.68 16.81; Cl161 13.36 9.37 17.44; Cl162 10.40 8.71 18.86; H163 12.42 6.78 18.20"}, "run_times": ["relaxations with the learned potential PET-MAD and D3(BJ) (158 atoms): 67 s on 8 vCPUs (Intel Xeon).", "r²SCAN+rVV10 relaxation in our DFT code, with the learned potential PET-MAD choosing the steps, 6 runs (158 to 163 atoms): 66 to 106 s each on 16 vCPUs (AMD EPYC, Intel Xeon).", "r²SCAN+rVV10 single point in our DFT code, with a search for lower electronic states, 9 runs (158 to 163 atoms): 133 to 393 s each on 16 vCPUs (AMD EPYC, Intel Xeon).", "search for the step's paths with the learned potential PET-MAD and D3(BJ) (163 atoms): 2,750 s on 16 vCPUs (Intel Xeon).", "r²SCAN+rVV10 relaxation of a molecule in our DFT code, with the learned potential PET-MAD choosing the steps (5 atoms): 15 s on 8 vCPUs (AMD EPYC).", "r²SCAN+rVV10 single point of a molecule in our DFT code, with a search for lower electronic states (5 atoms): 18 s on 8 vCPUs (AMD EPYC).", "r²SCAN+rVV10 search for saddles and their ends in our DFT code, with the learned potential PET-MAD choosing the steps (163 atoms): 949 s on 16 vCPUs (AMD EPYC).", "rev-vdW-DF2 single point of a molecule in our DFT code, with a search for lower electronic states (5 atoms): 12 s on 8 vCPUs (AMD EPYC).", "RPBE single point of a molecule in our DFT code, with a search for lower electronic states (5 atoms): 7 s on 8 vCPUs (AMD EPYC).", "HSE06-D3(BJ) single point of a molecule in our DFT code, with a search for lower electronic states (5 atoms): 16 s on 8 vCPUs (AMD EPYC).", "rev-vdW-DF2 single point in our DFT code, with a search for lower electronic states (158 atoms): 85 s on 16 vCPUs (AMD EPYC).", "RPBE single point in our DFT code, with a search for lower electronic states (158 atoms): 87 s on 16 vCPUs (Intel Xeon).", "HSE06-D3(BJ) single point in our DFT code, with a search for lower electronic states (158 atoms): 27 s on one H200.", "rev-vdW-DF2 single points on 3 structures in our DFT code, with a search for lower electronic states (163 atoms): 269 s on 16 vCPUs (AMD EPYC).", "RPBE single points on 3 structures in our DFT code, with a search for lower electronic states (163 atoms): 253 s on 16 vCPUs (AMD EPYC).", "HSE06-D3(BJ) single points on 3 structures in our DFT code, with a search for lower electronic states (163 atoms): 62 s on one H200.", "r²SCAN+rVV10 force constants by finite differences in our DFT code, 4 runs (158 to 163 atoms): 571 to 1,504 s each on 16 vCPUs (AMD EPYC, Intel Xeon).", "r²SCAN+rVV10 force constants by finite differences in our DFT code (5 atoms): 65 s on 8 vCPUs (AMD EPYC).", "single points of a molecule or a capped cluster in HSE06-D3(BJ), ωB97M-V, r²SCAN+rVV10, in a triple-zeta basis, in our DFT code, 5 runs (5 to 26 atoms): 5 to 63 s each on 8 vCPUs (AMD EPYC, Intel Xeon)."]}